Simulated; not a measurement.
{"series": "Responses to fields and strains: HfO2, in a cell of 32 formula units, as a (011) film", "what_changes": "the strain", "about": "These values are gathered from the members' own records, and the series may have further members that aren't given here. A pair of members is compared in the methods that have both. The methods disagree on it if two put it in opposite orders, each by more than any stated margin, and it's otherwise too close to tell if one is within that margin. Signs are counted likewise. A percentage is null where the mean size is within the margin. Agreement between methods doesn't show that they're right.", "quantities": [{"quantity": "the polar phase's static permittivity normal to the film", "methods_and_checks": ["DFT, for one domain at 0 K, from structures that the learned potential PET-MAD proposed. Each functional has its own relaxations. Against measurements, the static permittivity of stress-free cells in r²SCAN+rVV10 had errors of −31 to +145% (8 values) in HfO2 and its alloys and −11 to +27% (6 values) in ZrO2 and its alloys."], "members": [{"member": "-3%", "r²SCAN+rVV10": 21.8, "r²SCAN": 22.4, "PBEsol": 23.1, "LDA": 21.9}, {"member": "-2%", "r²SCAN+rVV10": 21.7, "r²SCAN": 22.3, "PBEsol": 23.0, "LDA": 21.8}, {"member": "-1%", "r²SCAN+rVV10": 21.8, "r²SCAN": 22.5, "PBEsol": 23.1, "LDA": 21.9}, {"member": "0%", "r²SCAN+rVV10": 22.1, "r²SCAN": 22.8, "PBEsol": 23.4, "LDA": 22.1}, {"member": "1%", "r²SCAN+rVV10": 22.5, "r²SCAN": 23.4, "PBEsol": 24.0, "LDA": 22.6}, {"member": "2%", "r²SCAN+rVV10": 23.3, "r²SCAN": 24.3, "PBEsol": 24.7, "LDA": 23.2}, {"member": "3%", "r²SCAN+rVV10": 24.3, "r²SCAN": 25.6, "PBEsol": 25.8, "LDA": 24.1}], "agreement": {"margin": 0.2, "all methods": {"on_each_member's_sign": {"agree": 7, "disagree": 0}, "on_each_pair's_order": {"agree": 16, "disagree": 0, "too_close_to_tell": 5}}, "r²SCAN against r²SCAN+rVV10": {"on_each_member's_sign": {"agree": 7, "disagree": 0}, "on_each_pair's_order": {"agree": 18, "disagree": 0, "too_close_to_tell": 3}, "mean_difference": 0.829, "mean_absolute_difference_as_percent_of_the_mean_size": 3.7, "mean_absolute_difference_in_changes_between_members_as_percent_of_their_mean_size": 27.0}, "PBEsol against r²SCAN+rVV10": {"on_each_member's_sign": {"agree": 7, "disagree": 0}, "on_each_pair's_order": {"agree": 18, "disagree": 0, "too_close_to_tell": 3}, "mean_difference": 1.37, "mean_absolute_difference_as_percent_of_the_mean_size": 6.1, "mean_absolute_difference_in_changes_between_members_as_percent_of_their_mean_size": 9.6}, "LDA against r²SCAN+rVV10": {"on_each_member's_sign": {"agree": 7, "disagree": 0}, "on_each_pair's_order": {"agree": 16, "disagree": 0, "too_close_to_tell": 5}, "mean_difference": 0.0143, "mean_absolute_difference_as_percent_of_the_mean_size": 0.4, "mean_absolute_difference_in_changes_between_members_as_percent_of_their_mean_size": 12.2}}}, {"quantity": "the polar phase's e33, in C/m²", "methods_and_checks": ["DFT, for one domain at 0 K, from structures that the learned potential PET-MAD proposed. Each functional has its own relaxations. Signs are for an axis along the polarisation, as counted from the fluorite structure. This quantity wasn't checked against measurements in HfO2 or ZrO2."], "members": [{"member": "-3%", "r²SCAN+rVV10": -1.61, "r²SCAN": -1.34, "PBEsol": -1.51, "LDA": -1.79}, {"member": "-2%", "r²SCAN+rVV10": -1.45, "r²SCAN": -1.24, "PBEsol": -1.37, "LDA": -1.59}, {"member": "-1%", "r²SCAN+rVV10": -1.39, "r²SCAN": -1.23, "PBEsol": -1.32, "LDA": -1.5}, {"member": "0%", "r²SCAN+rVV10": -1.4, "r²SCAN": -1.28, "PBEsol": -1.34, "LDA": -1.47}, {"member": "1%", "r²SCAN+rVV10": -1.48, "r²SCAN": -1.42, "PBEsol": -1.42, "LDA": -1.5}, {"member": "2%", "r²SCAN+rVV10": -1.67, "r²SCAN": -1.73, "PBEsol": -1.6, "LDA": -1.59}, {"member": "3%", "r²SCAN+rVV10": -2.14, "r²SCAN": -2.65, "PBEsol": -2.04, "LDA": -1.81}], "agreement": {"margin": 0.015, "all methods": {"on_each_member's_sign": {"agree": 7, "disagree": 0}, "on_each_pair's_order": {"agree": 13, "disagree": 5, "too_close_to_tell": 3}}, "r²SCAN against r²SCAN+rVV10": {"on_each_member's_sign": {"agree": 7, "disagree": 0}, "on_each_pair's_order": {"agree": 17, "disagree": 2, "too_close_to_tell": 2}, "mean_difference": 0.0357, "mean_absolute_difference_as_percent_of_the_mean_size": 12.5, "mean_absolute_difference_in_changes_between_members_as_percent_of_their_mean_size": 101.0}, "PBEsol against r²SCAN+rVV10": {"on_each_member's_sign": {"agree": 7, "disagree": 0}, "on_each_pair's_order": {"agree": 20, "disagree": 0, "too_close_to_tell": 1}, "mean_difference": 0.0771, "mean_absolute_difference_as_percent_of_the_mean_size": 4.8, "mean_absolute_difference_in_changes_between_members_as_percent_of_their_mean_size": 7.1}, "LDA against r²SCAN+rVV10": {"on_each_member's_sign": {"agree": 7, "disagree": 0}, "on_each_pair's_order": {"agree": 16, "disagree": 2, "too_close_to_tell": 3}, "mean_difference": -0.0157, "mean_absolute_difference_as_percent_of_the_mean_size": 8.3, "mean_absolute_difference_in_changes_between_members_as_percent_of_their_mean_size": 69.8}}}, {"quantity": "the polar phase's d33 with its plane clamped, in pm/V", "methods_and_checks": ["DFT, for one domain at 0 K, from structures that the learned potential PET-MAD proposed. Each functional has its own relaxations. Signs are for an axis along the polarisation, as counted from the fluorite structure. This quantity wasn't checked against measurements in HfO2 or ZrO2."], "members": [{"member": "-3%", "r²SCAN+rVV10": -0.36, "r²SCAN": 0.01, "PBEsol": -0.09, "LDA": -0.45}, {"member": "-2%", "r²SCAN+rVV10": -0.64, "r²SCAN": -0.39, "PBEsol": -0.43, "LDA": -0.64}, {"member": "-1%", "r²SCAN+rVV10": -1.02, "r²SCAN": -0.85, "PBEsol": -0.86, "LDA": -0.94}, {"member": "0%", "r²SCAN+rVV10": -1.45, "r²SCAN": -1.37, "PBEsol": -1.33, "LDA": -1.31}, {"member": "1%", "r²SCAN+rVV10": -1.95, "r²SCAN": -1.96, "PBEsol": -1.87, "LDA": -1.73}, {"member": "2%", "r²SCAN+rVV10": -2.53, "r²SCAN": -2.67, "PBEsol": -2.49, "LDA": -2.22}, {"member": "3%", "r²SCAN+rVV10": -3.25, "r²SCAN": -3.8, "PBEsol": -3.24, "LDA": -2.76}], "agreement": {"margin": 0.05, "all methods": {"on_each_member's_sign": {"agree": 6, "disagree": 0, "too_close_to_tell": 1}, "on_each_pair's_order": {"agree": 21, "disagree": 0}}, "r²SCAN against r²SCAN+rVV10": {"on_each_member's_sign": {"agree": 6, "disagree": 0, "too_close_to_tell": 1}, "on_each_pair's_order": {"agree": 21, "disagree": 0}, "mean_difference": 0.0243, "mean_absolute_difference_as_percent_of_the_mean_size": 14.0, "mean_absolute_difference_in_changes_between_members_as_percent_of_their_mean_size": 27.8}, "PBEsol against r²SCAN+rVV10": {"on_each_member's_sign": {"agree": 7, "disagree": 0}, "on_each_pair's_order": {"agree": 21, "disagree": 0}, "mean_difference": 0.127, "mean_absolute_difference_as_percent_of_the_mean_size": 7.9, "mean_absolute_difference_in_changes_between_members_as_percent_of_their_mean_size": 9.0}, "LDA against r²SCAN+rVV10": {"on_each_member's_sign": {"agree": 7, "disagree": 0}, "on_each_pair's_order": {"agree": 21, "disagree": 0}, "mean_difference": 0.164, "mean_absolute_difference_as_percent_of_the_mean_size": 11.9, "mean_absolute_difference_in_changes_between_members_as_percent_of_their_mean_size": 18.7}}}, {"quantity": "the monoclinic phase's static permittivity normal to the film, with its long axis (when stress-free) at about 45° to the film's normal, its twofold axis in the film's plane and the normal within its acute angle", "methods_and_checks": ["DFT, for one domain at 0 K, from structures that the learned potential PET-MAD proposed. Each functional has its own relaxations. Against measurements, the static permittivity of stress-free cells in r²SCAN+rVV10 had errors of −31 to +145% (8 values) in HfO2 and its alloys and −11 to +27% (6 values) in ZrO2 and its alloys."], "members": [{"member": "-3%", "r²SCAN+rVV10": 16.6, "r²SCAN": 16.9, "PBEsol": 17.6, "LDA": 16.9}, {"member": "-2%", "r²SCAN+rVV10": 16.9, "r²SCAN": 17.3, "PBEsol": 17.9, "LDA": 17.1}, {"member": "-1%", "r²SCAN+rVV10": 17.4, "r²SCAN": 17.9, "PBEsol": 18.5, "LDA": 17.5}, {"member": "0%", "r²SCAN+rVV10": 18.3, "r²SCAN": 19.1, "PBEsol": 19.4, "LDA": 18.2}], "agreement": {"margin": 0.2, "all methods": {"on_each_member's_sign": {"agree": 4, "disagree": 0}, "on_each_pair's_order": {"agree": 5, "disagree": 0, "too_close_to_tell": 1}}, "r²SCAN against r²SCAN+rVV10": {"on_each_member's_sign": {"agree": 4, "disagree": 0}, "on_each_pair's_order": {"agree": 6, "disagree": 0}, "mean_difference": 0.5, "mean_absolute_difference_as_percent_of_the_mean_size": 2.9, "mean_absolute_difference_in_changes_between_members_as_percent_of_their_mean_size": 28.6}, "PBEsol against r²SCAN+rVV10": {"on_each_member's_sign": {"agree": 4, "disagree": 0}, "on_each_pair's_order": {"agree": 6, "disagree": 0}, "mean_difference": 1.05, "mean_absolute_difference_as_percent_of_the_mean_size": 6.1, "mean_absolute_difference_in_changes_between_members_as_percent_of_their_mean_size": 7.1}, "LDA against r²SCAN+rVV10": {"on_each_member's_sign": {"agree": 4, "disagree": 0}, "on_each_pair's_order": {"agree": 5, "disagree": 0, "too_close_to_tell": 1}, "mean_difference": 0.125, "mean_absolute_difference_as_percent_of_the_mean_size": 1.0, "mean_absolute_difference_in_changes_between_members_as_percent_of_their_mean_size": 23.2}}}, {"quantity": "the tetragonal phase's static permittivity normal to the film, with its fourfold axis in the film's plane", "methods_and_checks": ["DFT, for one domain at 0 K, from structures that the learned potential PET-MAD proposed. Each functional has its own relaxations. Against measurements, the static permittivity of stress-free cells in r²SCAN+rVV10 had errors of −31 to +145% (8 values) in HfO2 and its alloys and −11 to +27% (6 values) in ZrO2 and its alloys."], "members": [{"member": "-1%", "note": "In every method the tetragonal cell has distorted with the cell's own period, and only 0% of the Hf and Zr that could have eight bonds keep them. That can halve its permittivity.", "r²SCAN+rVV10": 25.7, "r²SCAN": 25.6, "PBEsol": 26.5, "LDA": 26.6}, {"member": "0%", "r²SCAN+rVV10": 168.2, "r²SCAN": 308.4, "PBEsol": 186.2, "LDA": 105.0}, {"member": "2%", "note": "In every method the tetragonal cell has distorted with the cell's own period, and only 0% of the Hf and Zr that could have eight bonds keep them. That can halve its permittivity.", "r²SCAN+rVV10": 35.7, "r²SCAN": 38.0, "PBEsol": 37.7, "LDA": 33.9}, {"member": "3%", "note": "In every method the tetragonal cell has distorted with the cell's own period, and only 0% of the Hf and Zr that could have eight bonds keep them. That can halve its permittivity.", "r²SCAN+rVV10": 31.2, "r²SCAN": 33.1, "PBEsol": 33.1, "LDA": 29.7}], "agreement": {"margin": 1.0, "all methods": {"on_each_member's_sign": {"agree": 4, "disagree": 0}, "on_each_pair's_order": {"agree": 6, "disagree": 0}}, "r²SCAN against r²SCAN+rVV10": {"on_each_member's_sign": {"agree": 4, "disagree": 0}, "on_each_pair's_order": {"agree": 6, "disagree": 0}, "mean_difference": 36.1, "mean_absolute_difference_as_percent_of_the_mean_size": 55.4, "mean_absolute_difference_in_changes_between_members_as_percent_of_their_mean_size": 97.5}, "PBEsol against r²SCAN+rVV10": {"on_each_member's_sign": {"agree": 4, "disagree": 0}, "on_each_pair's_order": {"agree": 6, "disagree": 0}, "mean_difference": 5.68, "mean_absolute_difference_as_percent_of_the_mean_size": 8.7, "mean_absolute_difference_in_changes_between_members_as_percent_of_their_mean_size": 12.0}, "LDA against r²SCAN+rVV10": {"on_each_member's_sign": {"agree": 4, "disagree": 0}, "on_each_pair's_order": {"agree": 6, "disagree": 0}, "mean_difference": -16.4, "mean_absolute_difference_as_percent_of_the_mean_size": 25.8, "mean_absolute_difference_in_changes_between_members_as_percent_of_their_mean_size": 44.6}}}, {"quantity": "the monoclinic phase's static permittivity normal to the film, with its long axis (when stress-free) at about 45° to the film's normal, its twofold axis in the film's plane and the normal within its obtuse angle", "methods_and_checks": ["DFT, for one domain at 0 K, from structures that the learned potential PET-MAD proposed. Each functional has its own relaxations. Against measurements, the static permittivity of stress-free cells in r²SCAN+rVV10 had errors of −31 to +145% (8 values) in HfO2 and its alloys and −11 to +27% (6 values) in ZrO2 and its alloys."], "members": [{"member": "2%", "r²SCAN+rVV10": 20.8, "r²SCAN": 21.0, "PBEsol": 21.4, "LDA": 20.4}, {"member": "3%", "r²SCAN+rVV10": 19.8, "r²SCAN": 20.1, "PBEsol": 20.6, "LDA": 19.7}], "agreement": {"margin": 0.2, "all methods": {"on_each_member's_sign": {"agree": 2, "disagree": 0}, "on_each_pair's_order": {"agree": 1, "disagree": 0}}, "r²SCAN against r²SCAN+rVV10": {"on_each_member's_sign": {"agree": 2, "disagree": 0}, "on_each_pair's_order": {"agree": 1, "disagree": 0}, "mean_difference": 0.25, "mean_absolute_difference_as_percent_of_the_mean_size": 1.2, "mean_absolute_difference_in_changes_between_members_as_percent_of_their_mean_size": 10.0}, "PBEsol against r²SCAN+rVV10": {"on_each_member's_sign": {"agree": 2, "disagree": 0}, "on_each_pair's_order": {"agree": 1, "disagree": 0}, "mean_difference": 0.7, "mean_absolute_difference_as_percent_of_the_mean_size": 3.4, "mean_absolute_difference_in_changes_between_members_as_percent_of_their_mean_size": 20.0}, "LDA against r²SCAN+rVV10": {"on_each_member's_sign": {"agree": 2, "disagree": 0}, "on_each_pair's_order": {"agree": 1, "disagree": 0}, "mean_difference": -0.25, "mean_absolute_difference_as_percent_of_the_mean_size": 1.2, "mean_absolute_difference_in_changes_between_members_as_percent_of_their_mean_size": 30.0}}}]}